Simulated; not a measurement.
{"formula": "Rb4US5", "space_group": "I4/m", "property": "band gap", "method": {"name": "HSE06, without phonons or spin–orbit coupling, but for the values that name the coupling", "program": "dft", "known_error": "In our three tests on gaps that end in an empty f level, HSE06 without spin–orbit coupling lay 0 to 1.1 eV above the measured optical gap."}, "notes": ["The change that spin–orbit coupling makes to the gap is from HSE06 made self-consistent with it.", "Coordinates of k are in the reciprocal axes of the conventional cell."], "caution": "The crystal's structure or ground state is in some doubt; see the notes after the results.", "structure": {"cell": {"a": 12.161, "c": 5.176}, "sites": [["Rb", "8h", 0.2532, 0.3996, 0], ["U", "2a", 0, 0, 0], ["S", "2b", 0, 0, 0.5], ["S", "8h", -0.077, 0.8061, 0]], "relaxed_in": "r²SCAN+rVV10", "starting_structure": "a calculated one, made by putting other elements into a structure from the Materials Project or the Crystallography Open Database and relaxing it with the learned potential PET-OMat"}, "values": {"band_gap_eV": 2.02, "gap_type": "indirect", "valence_top_at": "zone-boundary point k = (1, 0, 0)", "conduction_bottom_at": "zone-boundary point k = (0.5, 0, 0.5)", "least_direct_gap_eV": 2.15, "least_direct_gap_at": "zone-boundary point k = (0.5, 0, 0.5)", "band_gap_with_spin_orbit_eV": 1.63, "least_direct_gap_with_spin_orbit_eV": 1.76}, "ground_state": {"method": "r²SCAN+rVV10", "program": "dft", "energy_above_hull_meV_per_atom": 44, "band_gap_eV": 1.09, "band_gap_with_spin_orbit_eV": 0.86, "magnetic_order": "none"}, "notes_on_the_results": {"notes": ["The remaining notes are on the crystal's structure and ground state.", "The crystal's relaxation moved far from the starting structure."]}, "run_times": {"this_property": ["HSE06 single point with band energies (10 atoms, 81 k-points, bands at 4 k-points): 2.1 min on 16 vCPUs (AMD EPYC).", "HSE06 single point (10 atoms, 24 k-points): 34 s on 16 vCPUs (Intel Xeon).", "HSE06+SOC single point (10 atoms, 24 k-points): 3.6 min on 16 vCPUs (AMD EPYC).", "Together these used 1.7 vCPU-hours."]}}